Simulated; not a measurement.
{"formula": "Na5SbS4Br2", "space_group": "Amm2", "property": "refractive index and optical absorption", "method": {"name": "r²SCAN+rVV10 by independent particles, moved to HSE06's gap, without excitons, local fields, phonons or spin–orbit coupling", "program": "dft", "known_error": "In our tests on 54 crystals with direct gaps over 1.2 eV, it missed the refractive index measured below the gap by 3% on average, while Abbe numbers were about a quarter too high, and absorption near the edge was often only half the measured."}, "notes": ["If p, d or f levels of Sb form a band edge, spin–orbit coupling mixes them, which can brighten a weak or forbidden transition, though not one that parity forbids, and can shrink the spread between polarisations.", "The onsets share the error of HSE06's gap. In our tests on 150 semiconductors to which it gave 1 to 4 eV, HSE06 missed the measured gap by 0.3 eV on average, and was up to about 1 eV too narrow in ionic ones.", "Coordinates of k are in the reciprocal axes of the conventional cell.", "The remaining notes are on the crystal's structure and ground state.", "The gap in r²SCAN+rVV10 is typically 20 to 30% too narrow, by our tests."], "values": {"refractive_index_at_long_wavelengths": 1.88, "electronic_permittivity": 3.53, "refractive_index_at_589_nm": 1.94, "refractive_index_at_589_nm_by_polarisation": {"along a": 1.91, "along b": 1.95, "along c": 1.97}, "birefringence_at_long_wavelengths": 0.041, "birefringence_at_589_nm": 0.052, "abbe_number": 18, "onset_of_direct_absorption_at_1_per_μm_eV": 3.67, "onset_above_band_gap_eV": 0.31, "onset_of_direct_absorption_at_10_per_μm_eV": 3.88, "direct_absorption_at_589_nm_per_μm": 0, "efficiency_of_an_ideal_solar_cell_0.5_μm_thick_by_direct_absorption_percent": 0.6}, "structure": {"cell": {"a": 8.341, "b": 11.094, "c": 6.887}, "sites": [["Na", "2a", 0, 0, 0], ["Na", "8f", 0.2625, 0.1918, 0.481], ["Sb", "2b", 0.5, 0, 0.0018], ["S", "4c", 0.2761, 0, 0.2065], ["S", "4e", 0.5, 0.1694, 0.7974], ["Br", "4d", 0, 0.1904, 0.7418]], "relaxed_in": "r²SCAN+rVV10", "starting_structure": "a calculated one from the Alexandria database"}, "ground_state": {"method": "r²SCAN+rVV10", "program": "dft", "energy_above_hull_meV_per_atom": 37, "magnetic_order": "none"}, "notes_on_the_results": {"notes": ["Every transition is moved up by 0.80 eV, which makes the least direct gap 3.52 eV, as in HSE06. The band gap in HSE06 is 3.37 eV, and without phonons nothing is absorbed between the two.", "The transition across r²SCAN+rVV10's least direct gap, at the zone-boundary point k = (0, 1, 0), is forbidden or nearly so: its Kane energy 2|p|²/m is under 0.01 eV. The first transition at that point whose mean Kane energy is 1 eV or more lies 1.95 eV higher.", "Some polarisation reaches 1 per μm at 3.65 eV, and at 3.79 eV all of them do, a spread of 0.14 eV. By axis, it is first reached at 3.79 eV along a, 3.65 eV along b and 3.70 eV along c.", "Up to 11 eV, the mean ε₂, smoothed by 0.1 eV, has peaks of 2.3 at 4.2 eV, 3.5 at 5.8 eV, 5.7 at 6.9 eV and 6.0 at 8.8 eV."]}, "run_times": {"this_property": ["HSE06 single point with band energies (12 atoms, 36 k-points, bands at 4 k-points): 16 s on 16 vCPUs (AMD EPYC).", "r²SCAN+rVV10 single point with independent-particle optics (12 atoms, 60 k-points, 30-point k-mesh for the optics, 107 bands, k·p interpolation between the k-points): 2.2 min on 4 vCPUs (Intel Xeon).", "r²SCAN+rVV10 single point with independent-particle optics (12 atoms, 60 k-points, 1 k-point for the optics, 26 empty bands): 66 s on 4 vCPUs (Intel Xeon).", "Together these used 18 vCPU-minutes."]}}